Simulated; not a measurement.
{"formula": "Ba2MgUO6", "space_group": "Fm-3m", "property": "Seebeck coefficient against doping and temperature", "of": {"carriers": "holes"}, "method": {"name": "Boltzmann equation at a constant relaxation time, on HSE06's bands with spin–orbit coupling, as our own script fitted them to its levels and r²SCAN's", "program": "The DFT code and BoltzTraP2 26.3.1", "known_error": "In our only tests with gaps over 1 eV in r²SCAN, on three oxides and TiCoSb, whose gaps reach 2.2 eV, it fell short of all 14 measured coefficients, typically by a third."}, "notes": ["BoltzTraP2 interpolated the bands from 61 k-points that symmetry leaves distinct, and misses further points near the edges by about 1 meV.", "Each mass is that of one parabolic band with as many holes and the same conductivity or Seebeck coefficient.", "While one sign of carrier conducts, the coefficient depends on how the relaxation time changes with energy, and not on its length. The second set of values has scattering in proportion to the density of states, which in doped crystals missed measurements by more, nearly always falling short, and sometimes had the wrong sign.", "Doping only moves the Fermi level in the static crystal's bands, which is crude at 10²¹ per cm³. Phonon drag and polarons are left out, and whether the crystal can be so doped or so heated isn't calculated.", "The remaining notes are on the crystal's structure and ground state.", "Where empty 5f levels set the gap, that in r²SCAN can be far narrower than a hybrid functional's, and we haven't tested it against measurement.", "With spin–orbit coupling a gap in r²SCAN is usually too narrow, so it needn't be nearer the real one than the gap without."], "caution": "Some of these results are doubtful; see the notes after them.", "values": {"net_doping_per_cm3": [1e+18, 1e+19, 1e+20, 1e+21], "seebeck_coefficient_microvolt_per_K": {"300 K": [822, 624, 425, 222], "600 K": [842, 644, 445, 243], "900 K": [854, 656, 457, 256]}, "seebeck_coefficient_with_scattering_by_density_of_states_microvolt_per_K": {"300 K": [864, 666, 467, 266], "600 K": [888, 690, 491, 289], "900 K": [890, 692, 493, 290]}, "conductivity_over_relaxation_time_1e18_per_ohm_m_s": {"300 K": [0.0056, 0.056, 0.56, 5.5], "600 K": [0.0048, 0.048, 0.47, 4.6], "900 K": [0.0042, 0.042, 0.41, 4.0]}, "fermi_level_below_the_valence_band_top_eV": {"300 K": [-0.21, -0.15, -0.09, -0.02], "600 K": [-0.44, -0.32, -0.2, -0.07], "900 K": [-0.67, -0.5, -0.32, -0.13]}, "conductivity_mass_in_electron_masses": {"300 K": [5.0, 5.0, 5.1, 5.2], "600 K": [5.9, 5.9, 5.9, 6.1], "900 K": [6.8, 6.8, 6.8, 7.0]}, "seebeck_mass_in_electron_masses": {"300 K": [13, 13, 13, 12], "600 K": [7.5, 7.5, 7.4, 6.9], "900 K": [5.4, 5.4, 5.4, 5.1]}, "highest_power_factor_over_relaxation_time_1e10_W_per_m_K2_s": {"300 K": 27, "600 K": 27, "900 K": 26}, "doping_at_that_power_factor_per_cm3": {"300 K": 1e+21, "600 K": 1e+21, "900 K": 1e+21}, "seebeck_coefficient_at_that_power_factor_microvolt_per_K": {"300 K": 222, "600 K": 243, "900 K": 256}, "gap_of_these_bands_eV": 3.63}, "structure": {"cell": {"a": 8.391}, "sites": [["Ba", "8c", 0.25, 0.25, 0.25], ["Mg", "4a", 0, 0, 0], ["U", "4b", 0.5, 0.5, 0.5], ["O", "24e", 0.2518, 0, 0]], "relaxed_in": "r²SCAN", "starting_structure": "a calculated one from the Materials Project"}, "ground_state": {"method": "r²SCAN", "program": "dft", "energy_above_hull_meV_per_atom": 0, "magnetic_order": "none"}, "notes_on_the_results": {"notes": ["The holes are so heavy that they may hop rather than move in bands, which the calculation assumes.", "The bands are r²SCAN's, corrected by a fit to HSE06's own levels at 52 k-points. Near the edges the fit misses a point that is left out of it by about 1 meV, on average.", "The bands have a gap of 3.63 eV, against a gap of 2.01 eV in r²SCAN with spin–orbit coupling. HSE06 places f bands only roughly, so these results would be unreliable if the narrow f bands of U lay near a band edge, which this calculation doesn't tell.", "Within 0.3 eV of their top, the valence bands have maxima at L (one valley) and at W (6 valleys, 0.26 eV lower). Valleys with a barrier of under 15 meV between them count as one.", "The highest power factor is sought among the dopings of 10¹⁷ to 10²¹ per cm³ that give the coefficient the carriers' own sign, and leave the Fermi level within 0.5 eV of the gap. At 300, 600 and 900 K it is still rising at one of those limits."]}, "run_times": {"this_property": ["r²SCAN+SOC single point with band energies, 2 runs (10 atoms, 4×4×4 k-mesh): 9 s (bands at 20 k-points) and 18 s (bands at 78 k-points) on 16 vCPUs (AMD EPYC).", "r²SCAN+SOC single point with band energies, 2 runs (10 atoms, 4×4×4 k-mesh): 13 s (bands at 4 k-points) and 14 s (bands at 3 k-points) on 4 vCPUs (AMD EPYC).", "Gaussian-process model of a hybrid's correction to the bands, 3 runs: 1 to 2 s each on 4 vCPUs (AMD EPYC), summing to 4 s.", "HSE06+SOC single point with band energies, 2 runs (10 atoms, 3×3×3 k-mesh, light settings): 5.5 min (bands at 20 k-points) and 7.4 min (bands at 28 k-points) on 16 vCPUs (AMD EPYC).", "BoltzTraP2, band interpolation and Boltzmann transport (10 atoms, 9 bands, 61 irreducible k-points): 6 s on 4 vCPUs (AMD EPYC).", "BoltzTraP2, band interpolation and search for valleys (10 atoms, 9 bands, 61 irreducible k-points): 2 s on 4 vCPUs (AMD EPYC).", "Together these used 3.6 vCPU-hours."]}}